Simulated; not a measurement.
{"formula": "FrNa5As2", "space_group": "Immm", "property": "refractive index and optical absorption", "method": {"name": "r²SCAN with spin–orbit coupling, by independent particles, with the shift that would give HSE06's gap without the coupling, and without excitons, local fields or phonons", "program": "dft", "known_error": "In our tests it missed 15 measured gaps of compounds of Tl, Pb or Bi by 0.4 eV on average, mostly too low, and eight refractive indices were 4% too high."}, "notes": ["Each transition is smeared by 0.1 eV, which limits how well an onset is placed.", "The remaining notes are on the crystal's structure and ground state.", "Nearly all the compounds of Fr from which the hull is built are copies of like elements' compounds, so a missing competing phase is likelier than usual."], "caution": "The crystal's structure or ground state is in some doubt; see the notes after the results.", "structure": {"cell": {"a": 5.026, "b": 8.798, "c": 11.909}, "sites": [["Fr", "2a", 0, 0, 0], ["Na", "2d", 0.5, 0, 0.5], ["Na", "8l", 0, 0.1769, 0.303], ["As", "4j", 0.5, 0, 0.2642]], "relaxed_in": "r²SCAN+rVV10", "starting_structure": "a guess, made by putting other elements into another crystal's structure, with its cell estimated from like compounds, by learned potentials and a fit to DFT's volumes"}, "values": {"refractive_index_at_long_wavelengths": 2.88, "electronic_permittivity": 8.3, "refractive_index_at_589_nm": 2.95, "refractive_index_at_589_nm_by_polarisation": {"along a": 3.13, "along b": 2.61, "along c": 3.14}, "birefringence_at_long_wavelengths": 0.12, "birefringence_at_589_nm": 0.531, "abbe_number": null, "onset_of_direct_absorption_at_1_per_μm_eV": 0.44, "onset_above_band_gap_eV": 0.15, "onset_of_direct_absorption_at_10_per_μm_eV": 1.71, "direct_absorption_at_589_nm_per_μm": 20, "efficiency_of_an_ideal_solar_cell_0.5_μm_thick_by_direct_absorption_percent": 4.7}, "ground_state": {"method": "r²SCAN+rVV10", "program": "dft", "energy_above_hull_meV_per_atom": 33, "magnetic_order": "none"}, "notes_on_the_results": {"notes": ["Every transition is moved up by 0.13 eV, which without the coupling would make the least direct gap 0.33 eV, as in HSE06. The coupling narrows r²SCAN's least direct gap by 0.04 eV, to 0.17 eV, which the shift makes 0.30 eV. It narrows r²SCAN's band gap by 0.04 eV, and the same change turns the 0.33 eV in HSE06 into 0.30 eV.", "Some polarisation reaches 1 per μm at 0.30 eV, and at 0.73 eV all of them do, a spread of 0.44 eV. By axis, it is first reached at 0.30 eV along a, 0.44 eV along b and 0.73 eV along c. In between, the strongest absorption falls back to 1.2 per μm, at 0.38 eV.", "Up to 7 eV, the mean ε₂, smoothed by 0.1 eV, has peaks of 6.0 at 2.3 eV, 7.8 at 3.4 eV and 4.3 at 5.4 eV.", "Light of 589 nm lies above the direct gap, so the index there is the real part of a complex one, which we haven't tested and which can change fast with the wavelength. The mean index doesn't rise from 656 nm to 486, where it is 2.90 and 2.49, so it has no Abbe number.", "Sunlight (AM1.5G) offers 69.0 mA/cm² above the band gap of 0.30 eV, of which a film 500 nm thick on a mirror, with no reflection at its front, absorbs 66.1. With only the radiative loss of a perfect absorber with that gap, a film's efficiency would be 4.7%.", "Without the coupling, by the same functional and shift, absorption would reach 1 per μm at 0.47 eV, which is 0.14 eV above its band gap of 0.33 eV; the spread between polarisations would be 0.49 eV; at 589 nm the absorption would be 20 per μm and the index 2.97; a film's efficiency would be 6.3%.", "The onsets share the error of HSE06's gap. In our tests on 27 semiconductors to which it gave under 1 eV, HSE06 missed the measured gap by 0.2 eV on average.", "The remaining notes are on the crystal's structure and ground state.", "In r²SCAN+rVV10, a gap as narrow as this crystal's is often half the real one, or less."]}, "run_times": {"this_property": ["r²SCAN single point, 2 runs (8 atoms): 13 s (45 k-points) and 24 s (192 k-points) on 4 vCPUs (Intel Xeon).", "r²SCAN single point with band energies (8 atoms, 96 k-points, bands at 102 k-points): 6 s on 16 vCPUs (AMD EPYC).", "r²SCAN single point with band energies, 2 runs (8 atoms, 96 k-points): 15 s (bands at 10 k-points) and 17 s (bands at 12 k-points) on 4 vCPUs (Intel Xeon).", "HSE06 single point with band energies, 3 runs (8 atoms, 81 k-points): from 34 s (bands at 5 k-points) to 44 s (bands at 4 k-points) on 16 vCPUs (Intel Xeon), summing to 2.0 min.", "r²SCAN+SOC single point with band energies (8 atoms, 72 k-points, with a search for the band edges over many further k-points): 2.4 min on 16 vCPUs (Intel Xeon).", "r²SCAN+SOC ground state and band symmetries (8 atoms, 6×6×6 k-mesh): 54 s on 16 vCPUs (Intel Xeon).", "r²SCAN+SOC single point with independent-particle optics (8 atoms, 135 k-points, 3,645-point k-mesh for the optics, 92 empty bands): 22 min on 32 vCPUs (Intel Xeon).", "r²SCAN single point with independent-particle optics (8 atoms, 135 k-points, 3,645-point k-mesh for the optics, 46 empty bands): 2.6 min on 16 vCPUs (Intel Xeon).", "r²SCAN single point with independent-particle optics (8 atoms, 135 k-points, 46 empty bands, k·p interpolation between the k-points): 5.1 min on 4 vCPUs (Intel Xeon).", "Together these used 14 vCPU-hours."]}}